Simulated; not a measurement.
{"formula": "RbKBi2S4", "space_group": "C2", "property": "relaxed structure and formation energy", "method": {"name": "r²SCAN+rVV10", "program": "dft"}, "notes": ["A learned potential took the relaxation's first steps, and DFT finished it. No distortion of lower symmetry was looked for, except any that an order of spins or orbitals brings, so the crystal may be unstable against one.", "The values with spin–orbit coupling rest on a further run, with no atom moved. All the others leave it out. In our tests on four compounds of Pb, formation energies lay 0.12 eV per atom below measured enthalpies on average without the coupling, and 0.03 below with it.", "The hull is built from a list of measured and predicted phases of these elements, in the same method. Most of those were relaxed by a learned potential and then loosely by DFT, which in a few left the potential's cell as it was.", "Without spin–orbit coupling, which lowers free atoms of Tl, Pb, Bi and Po, the cohesive energy is too high.", "A label such as Bi1 counts that element's sites, in the structure's order.", "The formation energy is relative to bcc Rb, bcc K, rhombohedral Bi and orthorhombic S₈.", "Our list of phases has no other structure of this formula, so none was compared.", "Without spin–orbit coupling, the gap in r²SCAN+rVV10 of a compound of Pb, Bi or Po can be far wider than the real one, as it is in PbTe and Bi₂Te₃.", "With spin–orbit coupling a gap in r²SCAN+rVV10 is usually too narrow, so it needn't be nearer the real one than the gap without."], "values": {"formation_energy_eV_per_atom": -0.882, "energy_above_hull_meV_per_atom": 61, "cohesive_energy_eV_per_atom": 3.28, "band_gap_eV": 1.81, "gap_is_direct": false, "least_direct_gap_eV": 1.94, "density_g_per_cm3": 4.54, "volume_Å3_per_atom": 30.64, "magnetic_order": "none", "formation_energy_with_spin_orbit_eV_per_atom": -0.814, "band_gap_with_spin_orbit_eV": 1.46, "least_direct_gap_with_spin_orbit_eV": 1.46, "dimensions_of_bonding": 3, "is_polar": true, "nearest_neighbours_Å": {"Bi–S": 2.56, "K–S": 3.2, "Rb–S": 3.2}, "neighbours": {"Rb": "6 S (2 at 3.20, 2 at 3.21 and 2 at 3.30 Å) [RbS₆ octahedron, angles 75 to 102°]", "K": "6 S (4 at 3.20 and 2 at 3.29 Å) [KS₆ octahedron, angles 74 to 102°]", "Bi1": "4 S (2 at 2.56 and 2 at 2.84 Å) [BiS₄, with angles of 87, 93, 101 and 179°]", "Bi2": "4 S (2 at 2.56 and 2 at 2.86 Å) [BiS₄, with angles of 87, 94, 101 and 179°]", "S1": "2 Bi at 2.56 and 2.84 Å (93° apart), 2 K at 3.20 Å and 1 Rb at 3.30 Å", "S2": "2 Bi at 2.56 and 2.86 Å (93° apart), 2 Rb at 3.20 and 3.21 Å and 1 K at 3.29 Å"}, "shortest_distances_of_other_pairs_Å": {"Bi–Bi": 3.92}, "lowest_mixture_of_other_formulas": [{"formula": "KBiS2", "space_group": "R-3m", "share_of_atoms": 0.5, "formation_energy_eV_per_atom": -0.952, "structure_is_from": "the Materials Project"}, {"formula": "RbBiS2", "space_group": "R-3m", "share_of_atoms": 0.5, "formation_energy_eV_per_atom": -0.934, "structure_is_from": "the Materials Project"}], "energy_above_that_mixture_meV_per_atom": 61}, "structure": {"cell": {"a": 8.884, "b": 9.09, "c": 7.149, "beta": 121.88}, "sites": [["Rb", "2a", 0, 0, 0], ["K", "2b", 0, 0.7385, 0.5], ["Bi", "2a", 0, 0.459, 0], ["Bi", "2b", 0, 0.2819, 0.5], ["S", "4c", 0.2073, 0.4609, 0.4675], ["S", "4c", 0.2078, 0.2794, 0.9703]], "relaxed_in": "r²SCAN+rVV10", "before_relaxation": {"source": "a calculated one from the Open Quantum Materials Database", "space_group": "C2", "cell": {"a": 8.952, "b": 9.492, "c": 7.239, "beta": 121.94}, "sites": [["Rb", "2a", 0, 0, 0], ["K", "2b", 0, 0.7263, 0.5], ["Bi", "2a", 0, 0.4456, 0], ["Bi", "2b", 0, 0.2818, 0.5], ["S", "4c", 0.2075, 0.4517, 0.4653], ["S", "4c", 0.2085, 0.2756, 0.968]]}}, "notes_on_the_results": {"notes": ["Through its 4 S, each Bi shares edges with 2 Bi. That count leaves out Rb and K.", "No moments survive from a start with parallel spins.", "The band gap is indirect, from the zone-boundary point k = (0, 1, 0) to a point near k = (0.97, 0, −0.55). The least direct gap lies at a point near k = (0.06, 1, −0.21). Here k is in the reciprocal axes of the conventional cell."], "on_the_method": {"known_error": "On compounds with a large volume per atom in our tests, it missed measured formation enthalpies by 0.06 eV per atom and volumes by 1.7% on average. Its competing phases and elements may have used any of our builds. Put on one zero, their energies agreed within 0.13 meV per atom in nine of ten, but about one magnetic run in fifty ended in another state."}}, "run_times": {"relaxation_and_ground_state": ["The learned potential PET-MAD, first guess at the structure, which DFT may not use (8 atoms): 15 s on 4 vCPUs (Intel Xeon).", "r²SCAN+rVV10 single point, 3 runs (8 atoms): from 9 s (3×3×3 k-mesh) to 22 s (168 k-points) on 4 vCPUs (Intel Xeon), summing to 52 s.", "r²SCAN+rVV10 relaxation (8 atoms, 36 k-points, 8 steps): 39 s on 4 vCPUs (Intel Xeon).", "r²SCAN+rVV10 single point with band energies (8 atoms, 36 k-points, bands at 107 k-points): 11 s on 16 vCPUs (Intel Xeon).", "r²SCAN+rVV10 single point with band energies, 4 runs (8 atoms, 36 k-points): from 9 s (bands at 10 k-points) to 30 s (bands at 49 k-points) on 4 vCPUs (Intel Xeon), summing to 69 s.", "r²SCAN+rVV10+SOC single point with band energies, 2 runs (8 atoms, 3×3×3 k-mesh): 11 s (bands at 13 k-points) and 20 s (with a search for the band edges over many further k-points) on 16 vCPUs (Intel Xeon).", "Together these used 23 vCPU-minutes."]}}